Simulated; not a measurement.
{"formula": "ZnInP", "space_group": "R-3m", "property": "Bader charges", "method": {"name": "r²SCAN, with Bader's analysis of the density", "program": "our DFT code", "known_error": "In our tests on over 100 crystals, our DFT code's and VASP's mean charges of an element differed by 0.01 e in the median, and by about 0.3 e at most, in perchlorates, where our DFT code's match a calculation with all the electrons."}, "notes": ["A Bader charge is not an oxidation state: in a salt it's usually smaller, and in an alloy it also counts how the atoms share the space.", "Our own script averages the atoms' charges, and gives any maximum of the density on a bond between two like atoms of a non-metal or metalloid to those atoms.", "Electrons between the atoms, as in an electride, count as an atom's unless the density has a maximum there."], "structure": {"cell": {"a": 3.965, "c": 27.689}, "sites": [["Zn", "6c", 0, 0, 0.1353], ["In", "6c", 0, 0, 0.3744], ["P", "6c", 0, 0, 0.2269]], "relaxed_in": "r²SCAN", "starting_structure": "a calculated one from the Alexandria database"}, "values": {"mean_charges_e": {"Zn": 0.63, "In": 0.46, "P": -1.09}, "mean_basin_volumes_Å3": {"Zn": 13.7, "In": 25.4, "P": 23.7}}, "ground_state": {"method": "r²SCAN", "program": "our DFT code", "energy_above_hull_meV_per_atom": 105, "magnetic_order": "none"}, "run_times": {"this_property": ["Our DFT code, r²SCAN single point with Bader charges (6 atoms, 784 k-points): 16 s on 4 vCPUs (Intel Xeon)."]}}